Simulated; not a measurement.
{"formula": "La3Rh4As4", "space_group": "Immm", "property": "plasma frequency and Fermi velocity", "method": {"name": "r²SCAN", "program": "The DFT code and BoltzTraP2 26.3.1", "known_error": "In our tests on 28 metals, its plasma frequencies missed the measured ones by 13% in the median and were mostly too high, most of all in the magnets Fe and FeSn, at 1.7 and 2.6 times the measured."}, "notes": ["BoltzTraP2 interpolated the bands from 410 irreducible k-points. The sums over the Fermi surface are at 300 K, without spin–orbit coupling. The plasma frequency is Drude's, unscreened. All electrons are taken to have one mean free path λ, which isn't calculated. Correlations that make electrons heavier are left out."], "structure": {"cell": {"a": 4.121, "b": 4.248, "c": 25.448}, "sites": [["La", "2a", 0, 0, 0], ["La", "4j", 0.5, 0, 0.3538], ["Rh", "4i", 0, 0, 0.2485], ["Rh", "4j", 0.5, 0, 0.0981], ["As", "4i", 0, 0, 0.4483], ["As", "4j", 0.5, 0, 0.1943]], "relaxed_in": "r²SCAN", "starting_structure": "a calculated one from the Open Quantum Materials Database"}, "values": {"plasma_frequency_eV": 2.24, "rms_fermi_velocity_1e5_m_per_s": 3.29, "resistivity_times_mean_free_path_1e-16_ohm_m2": 35.7, "lowest_plasma_frequency_eV": 2.16, "highest_plasma_frequency_eV": 2.37, "resistivity_times_mean_free_path_along_best_axis_1e-16_ohm_m2": 30.0, "resistivity_times_mean_free_path_along_worst_axis_1e-16_ohm_m2": 47.4}, "ground_state": {"method": "r²SCAN", "program": "dft", "energy_above_hull_meV_per_atom": 12, "magnetic_order": "none"}, "notes_on_the_results": {"notes": ["The plasma frequency is 2.37 eV along b, 2.18 along c and 2.16 along a, with a root mean square of 2.24. On their own k-mesh, these sums have 0.36 states per eV and atom at the Fermi level.", "The resistivity times λ is 30.0 × 10⁻¹⁶ Ω m² along b, 33.7 along a and 47.4 along c, with a harmonic mean of 35.7."]}, "run_times": {"this_property": ["r²SCAN single point with band energies, 5 runs (11 atoms, 200 k-points): from 11 s (bands at 82 k-points) to 28 s (bands at 320 k-points) on 16 vCPUs (AMD EPYC), summing to 1.8 min.", "BoltzTraP2, band interpolation and Boltzmann transport, 3 runs (11 atoms, 7 bands): from 4 s (82 irreducible k-points) to 6 s (410 irreducible k-points) on 4 vCPUs (Intel Xeon), summing to 14 s.", "Together these used 30 vCPU-minutes."]}}